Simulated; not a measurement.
{"material": "CoSi on 3C-SiC(110)", "family": "contacts to silicon carbide", "design": {"semiconductor": "3C-SiC", "face": "(110)", "contact": "CoSi"}, "name": "CoSi on 3C-SiC(110)", "semiconductor": "3C-SiC", "semiconductor_face": "(110)", "contact": "CoSi", "contact_structure": "FeSi type", "contact_space_group": "P2_13", "spin": "none, so any magnetic order is left out", "terminating_element": null, "segregated_element": null, "method": "Periodic cells of alternating semiconductor and contact, each with two interfaces and its own orientation of the contact, which takes the strain. The learned potential PET-MAD chose each cell's endings and arrangement. Our DFT code then relaxed all but the semiconductor's middle in r²SCAN (PAW, 480 eV). A barrier joins r²SCAN's Fermi level to the bulk's HSE06 band edges through the electrostatic potential in that middle, with spin–orbit coupling in the valence edge. It and the interface energy are means of the cell's two interfaces. The interface energy is against the bulk semiconductor and the strained contact, whose strain energy is the learned potential's, at the chemical potentials given, which are in the middle of any range that is left free, and against the pure element for any added atoms. That with no reservoir has each cell at the potentials that favour it least, of those that the two crystals allow. A relaxation has settled once its forces are under 0.12 eV/Å and the next step promises under 0.03 eV, or once they are under 0.35 eV/Å and two steps have gained under 0.03 eV.", "check_against_measurements": {"summary": "This method failed its comparison with measurements on such contacts. Against 8 published barriers of cleanly laid or reacted contacts on bare 6H-SiC, it was 0.39 eV off (root mean square), and 0.18 eV too high on average. Seven more, on oxygen-covered 3C-SiC, were 0.71 eV too low. Over all 15, the difference between two contacts was 0.51 eV off, which is worse than the 0.41 eV of predicting none, and had the right sign in only 12 of 23 pairs that differ by 0.2 eV or more. Most compounds, and interface energies, are unchecked. The calculated gaps are 0.11 to 0.14 eV under the measured ones in Hara's thesis (Kyoto University). So these values are this method's, and aren't known to be a real contact's.", "properties": {}}, "notes": ["every interface is clean and at 0 K; the search lets the outer 3 to 4 Å of each crystal mix, which for a reactive metal can take up most or all of the contact, as that may be only 11 Å thick", "the search is short and can miss the lowest arrangement, and the barriers have no image lowering or band bending", "the k-mesh is shifted to leave out the zone's centre, so states at a band's very edge aren't sampled; a negative barrier means that the Fermi level lies in the band, and its size is rough", "VASP supplied the band edges' small steps from the k-mesh to the true extrema, and the spin–orbit shift"], "electron_barrier_eV": 0.73, "hole_barrier_eV": 1.49, "hse06_band_gap_eV": 2.22, "interface_energy_J_per_m2": 2.8, "interface_energy_with_no_reservoir_J_per_m2": 2.91, "values_are": "means over the cells", "cells_without_a_result": 0, "barrier_standard_error_eV": 0.19, "barrier_standard_error_is": "from the 0.27 eV by which such a contact's cells usually scatter", "chemical_potentials_against_the_elements_eV": {"Si": -0.36, "C": -0.36, "Co": -0.63}, "cells": [{"contact_face": "(110)", "contact_strains_percent": [-0.7, -0.7], "area_angstrom2": 53.6, "formula": "C48Co32Si80", "electron_barrier_eV": 0.83, "hole_barrier_eV": 1.39, "interface_energy_J_per_m2": 2.64, "k_mesh": [4, 4, 1], "largest_force_eV_per_angstrom": 0.093, "relaxation_settled": true, "thickest_mixed_layer_angstrom": 0.0, "contact_atoms": 64, "contact_atoms_over_3.6_angstrom_from_the_semiconductors": 44, "structure_from_the_learned_potential": {"lattice_angstrom": [[6.157, 4.354, 0.0], [-6.157, 4.354, 0.0], [-1.248, 0.003, 31.805]], "species": ["Si", "Si", "Si", "Si", "Co", "Co", "Si", "Si", "Co", "Co", "Co", "Co", "Co", "Co", "Si", "Si", "Si", "Si", "Si", "Si", "Si", "Si", "C", "C", "C", "C", "C", "C", "Si", "Si", "C", "C", "Si", "Si", "Si", "C", "Si", "C", "Si", "C", "Si", "C", "Si", "C", "Si", "C", "Si", "C", "Si", "C", "Si", "C", "Si", "C", "Si", "C", "Si", "C", "Si", "C", "Si", "C", "Si", "C", "Si", "C", "Si", "C", "Si", "C", "Si", "C", "Si", "C", "Si", "C", "Si", "C", "Si", "C", "Si", "C", "Si", "C", "Si", "C", "Si", "C", "Si", "C", "Si", "C", "Si", "C", "Si", "C", "Si", "C", "Si", "Si", "Si", "Si", "C", "C", "C", "C", "C", "C", "C", "C", "Si", "Si", "Si", "Si", "Si", "Si", "Si", "Si", "Co", "Co", "Co", "Co", "Co", "Co", "Si", "Si", "Co", "Co", "Si", "Si", "Si", "Si", "Si", "Si", "Co", "Co", "Co", "Co", "Co", "Co", "Co", "Co", "Si", "Si", "Si", "Si", "Si", "Si", "Si", "Si", "Co", "Co", "Co", "Co", "Co", "Co", "Co", "Co", "Si", "Si"], "cartesian_positions_angstrom": [[0.629, 3.516, -12.948], [0.629, 7.869, -12.948], [-0.849, 1.359, -12.61], [-0.849, 5.712, -12.61], [4.599, 3.481, -12.026], [-1.558, 3.481, -12.026], [2.714, 2.197, -11.927], [2.714, 6.55, -11.927], [2.095, 4.434, -11.455], [-4.062, 4.434, -11.455], [0.643, 2.198, -11.047], [0.643, 6.552, -11.047], [-1.731, 1.303, -10.576], [-1.731, 5.657, -10.576], [-6.097, 4.299, -10.151], [0.06, 4.299, -10.151], [3.51, 3.798, -9.994], [-2.647, 3.798, -9.994], [1.493, 6.575, -8.528], [1.493, 2.221, -8.528], [-1.512, 2.105, -8.474], [-1.512, 6.459, -8.474], [-0.013, 7.67, -8.452], [-0.013, 3.316, -8.451], [-3.065, 3.176, -8.347], [3.092, 3.176, -8.346], [1.531, 1.09, -6.977], [1.531, 5.443, -6.978], [3.077, 4.359, -6.922], [-3.081, 4.358, -6.921], [-1.53, 5.419, -6.908], [4.629, 5.419, -6.908], [0.004, 0.001, -6.917], [0.003, 4.355, -6.917], [1.541, 6.531, -5.402], [0.004, 3.261, -5.386], [-1.539, 6.532, -5.387], [-3.082, 3.269, -5.382], [-1.539, 2.178, -5.387], [3.075, 3.269, -5.383], [1.541, 2.178, -5.402], [0.004, 7.615, -5.385], [-3.079, 4.354, -3.848], [1.539, 5.442, -3.848], [0.0, 0.0, -3.848], [-1.539, 5.442, -3.848], [0.0, 4.354, -3.848], [-1.539, 1.088, -3.848], [3.079, 4.354, -3.848], [1.539, 1.088, -3.848], [-1.539, 6.531, -2.309], [-3.079, 3.265, -2.309], [1.539, 2.177, -2.309], [0.0, 7.619, -2.309], [1.539, 6.531, -2.309], [0.0, 3.265, -2.309], [-1.539, 2.177, -2.309], [3.079, 3.265, -2.309], [-6.157, 4.354, -0.77], [-1.539, 5.442, -0.77], [3.079, 4.354, -0.77], [1.539, 1.088, -0.77], [-3.079, 4.354, -0.77], [1.539, 5.442, -0.77], [0.0, 4.354, -0.77], [-1.539, 1.088, -0.77], [1.539, 2.177, 0.77], [0.0, 7.619, 0.77], [-1.539, 2.177, 0.77], [3.079, 3.265, 0.77], [-1.539, 6.531, 0.77], [-3.079, 3.265, 0.77], [1.539, 6.531, 0.77], [0.0, 3.265, 0.77], [3.079, 4.354, 2.309], [1.539, 1.088, 2.309], [0.0, 4.354, 2.309], [-1.539, 1.088, 2.309], [-6.157, 4.354, 2.309], [-1.539, 5.442, 2.309], [-3.079, 4.354, 2.309], [1.539, 5.442, 2.309], [-1.539, 2.177, 3.848], [3.079, 3.265, 3.848], [1.539, 6.531, 3.848], [0.0, 3.265, 3.848], [1.539, 2.177, 3.848], [0.0, 7.619, 3.848], [-1.539, 6.531, 3.848], [-3.079, 3.265, 3.848], [0.001, 4.354, 5.388], [-1.542, 1.083, 5.384], [-3.08, 4.354, 5.403], [1.543, 5.444, 5.381], [3.078, 4.354, 5.403], [-4.614, 5.445, 5.382], [0.001, 0.001, 5.388], [-1.543, 5.436, 5.384], [-1.543, 2.176, 6.917], [1.542, 2.18, 6.922], [-1.543, 6.53, 6.917], [1.542, 6.533, 6.922], [-0.011, 7.593, 6.908], [-0.011, 3.239, 6.908], [3.087, 3.264, 6.977], [-3.071, 3.264, 6.977], [1.526, 5.348, 8.347], [-4.63, 5.348, 8.347], [-1.526, 5.49, 8.449], [-1.527, 1.136, 8.449], [-0.03, 4.28, 8.471], [-0.03, 8.634, 8.471], [3.124, 4.394, 8.527], [-3.033, 4.394, 8.527], [1.105, 5.97, 9.994], [1.105, 1.616, 9.994], [-1.591, 6.47, 10.151], [-1.591, 2.117, 10.151], [0.196, 3.481, 10.572], [0.196, 7.835, 10.572], [-2.18, 4.375, 11.054], [3.977, 4.375, 11.054], [2.524, 2.257, 11.453], [2.524, 6.611, 11.453], [-4.253, 4.373, 11.928], [1.904, 4.373, 11.928], [0.016, 5.658, 12.028], [0.016, 1.304, 12.028], [-0.686, 3.537, 12.609], [-0.686, 7.891, 12.609], [-2.168, 5.695, 12.952], [3.989, 5.695, 12.952], [1.496, 2.173, 13.556], [1.496, 6.527, 13.556], [3.339, 3.495, 13.605], [-2.818, 3.495, 13.605], [0.914, 4.41, 14.229], [-5.243, 4.41, 14.229], [-0.623, 6.57, 14.466], [-0.623, 2.217, 14.466], [-3.047, 5.65, 15.13], [3.11, 5.65, 15.13], [-1.198, 4.344, 15.123], [4.959, 4.344, 15.123], [-3.709, 3.529, 15.712], [2.448, 3.529, 15.712], [0.922, 5.705, 16.094], [0.922, 1.352, 16.094], [-1.588, 6.52, 16.682], [-1.588, 2.167, 16.682], [0.259, 7.827, 16.676], [0.259, 3.474, 16.676], [3.995, 4.392, 17.338], [-2.162, 4.392, 17.338], [2.456, 6.59, 17.574], [2.456, 2.236, 17.574], [0.031, 5.673, 18.201], [0.031, 1.32, 18.201], [1.876, 4.352, 18.248], [-4.281, 4.352, 18.248]]}, "structure_relaxed_in_r2scan": {"lattice_angstrom": [[6.157, 4.354, 0.0], [-6.157, 4.354, 0.0], [-1.296, -0.004, 31.844]], "species": ["Si", "Si", "Si", "Si", "Co", "Co", "Si", "Si", "Co", "Co", "Co", "Co", "Co", "Co", "Si", "Si", "Si", "Si", "Si", "Si", "Si", "Si", "C", "C", "C", "C", "C", "C", "Si", "Si", "C", "C", "Si", "Si", "Si", "C", "Si", "C", "Si", "C", "Si", "C", "Si", "C", "Si", "C", "Si", "C", "Si", "C", "Si", "C", "Si", "C", "Si", "C", "Si", "C", "Si", "C", "Si", "C", "Si", "C", "Si", "C", "Si", "C", "Si", "C", "Si", "C", "Si", "C", "Si", "C", "Si", "C", "Si", "C", "Si", "C", "Si", "C", "Si", "C", "Si", "C", "Si", "C", "Si", "C", "Si", "C", "Si", "C", "Si", "C", "Si", "Si", "Si", "Si", "C", "C", "C", "C", "C", "C", "C", "C", "Si", "Si", "Si", "Si", "Si", "Si", "Si", "Si", "Co", "Co", "Co", "Co", "Co", "Co", "Si", "Si", "Co", "Co", "Si", "Si", "Si", "Si", "Si", "Si", "Co", "Co", "Co", "Co", "Co", "Co", "Co", "Co", "Si", "Si", "Si", "Si", "Si", "Si", "Si", "Si", "Co", "Co", "Co", "Co", "Co", "Co", "Co", "Co", "Si", "Si"], "cartesian_positions_angstrom": [[0.663, 3.52, -12.976], [0.663, 7.874, -12.976], [-0.82, 1.352, -12.627], [-0.82, 5.706, -12.627], [4.631, 3.466, -12.007], [-1.526, 3.466, -12.007], [2.756, 2.192, -11.982], [2.756, 6.546, -11.982], [2.136, 4.452, -11.452], [-4.021, 4.452, -11.452], [0.703, 2.188, -11.069], [0.703, 6.541, -11.069], [-1.69, 1.31, -10.579], [-1.69, 5.663, -10.579], [-6.098, 4.252, -10.14], [0.059, 4.252, -10.14], [3.538, 3.784, -10.001], [-2.619, 3.784, -10.001], [1.471, 6.592, -8.528], [1.471, 2.238, -8.528], [-1.516, 2.109, -8.465], [-1.516, 6.463, -8.465], [-0.031, 7.675, -8.42], [-0.031, 3.321, -8.42], [-3.078, 3.175, -8.356], [3.079, 3.175, -8.356], [1.521, 1.09, -6.978], [1.521, 5.444, -6.978], [3.065, 4.357, -6.917], [-3.092, 4.357, -6.918], [-1.54, 5.421, -6.902], [4.616, 5.421, -6.902], [-0.01, 0.007, -6.898], [-0.01, 4.36, -6.898], [1.536, 6.534, -5.404], [-0.001, 3.26, -5.376], [-1.546, 6.537, -5.386], [-3.088, 3.269, -5.38], [-1.546, 2.183, -5.386], [3.069, 3.269, -5.38], [1.536, 2.18, -5.404], [-0.001, 7.613, -5.376], [-3.079, 4.354, -3.848], [1.539, 5.442, -3.848], [0.0, 0.0, -3.848], [-1.539, 5.442, -3.848], [0.0, 4.354, -3.848], [-1.539, 1.088, -3.848], [3.079, 4.354, -3.848], [1.539, 1.088, -3.848], [-1.539, 6.531, -2.309], [-3.079, 3.265, -2.309], [1.539, 2.177, -2.309], [0.0, 7.619, -2.309], [1.539, 6.531, -2.309], [0.0, 3.265, -2.309], [-1.539, 2.177, -2.309], [3.079, 3.265, -2.309], [-6.157, 4.354, -0.77], [-1.539, 5.442, -0.77], [3.079, 4.354, -0.77], [1.539, 1.088, -0.77], [-3.079, 4.354, -0.77], [1.539, 5.442, -0.77], [0.0, 4.354, -0.77], [-1.539, 1.088, -0.77], [1.539, 2.177, 0.77], [0.0, 7.619, 0.77], [-1.539, 2.177, 0.77], [3.079, 3.265, 0.77], [-1.539, 6.531, 0.77], [-3.079, 3.265, 0.77], [1.539, 6.531, 0.77], [0.0, 3.265, 0.77], [3.079, 4.354, 2.309], [1.539, 1.088, 2.309], [0.0, 4.354, 2.309], [-1.539, 1.088, 2.309], [-6.157, 4.354, 2.309], [-1.539, 5.442, 2.309], [-3.079, 4.354, 2.309], [1.539, 5.442, 2.309], [-1.539, 2.177, 3.848], [3.079, 3.265, 3.848], [1.539, 6.531, 3.848], [0.0, 3.265, 3.848], [1.539, 2.177, 3.848], [0.0, 7.619, 3.848], [-1.539, 6.531, 3.848], [-3.079, 3.265, 3.848], [0.007, 4.36, 5.384], [-1.538, 1.083, 5.376], [-3.074, 4.357, 5.402], [1.55, 5.446, 5.38], [3.083, 4.357, 5.402], [-4.607, 5.446, 5.379], [0.007, 0.006, 5.384], [-1.538, 5.436, 5.376], [-1.527, 2.183, 6.897], [1.555, 2.18, 6.916], [-1.527, 6.537, 6.897], [1.556, 6.534, 6.916], [0.004, 7.596, 6.9], [0.003, 3.243, 6.9], [3.099, 3.266, 6.976], [-3.058, 3.266, 6.976], [1.542, 5.349, 8.352], [-4.615, 5.349, 8.352], [-1.504, 5.496, 8.419], [-1.504, 1.142, 8.419], [-0.019, 4.284, 8.462], [-0.019, 8.638, 8.462], [3.15, 4.412, 8.525], [-3.007, 4.412, 8.525], [1.089, 5.958, 9.996], [1.089, 1.604, 9.996], [-1.588, 6.43, 10.136], [-1.588, 2.076, 10.136], [0.163, 3.484, 10.573], [0.163, 7.838, 10.573], [-2.229, 4.363, 11.062], [3.928, 4.363, 11.062], [2.494, 2.274, 11.444], [2.494, 6.627, 11.444], [-4.281, 4.367, 11.975], [1.876, 4.367, 11.975], [0.001, 5.64, 12.001], [0.001, 1.287, 12.001], [-0.703, 3.527, 12.62], [-0.703, 7.881, 12.62], [-2.187, 5.695, 12.968], [3.97, 5.695, 12.968], [1.472, 2.186, 13.572], [1.472, 6.54, 13.572], [3.326, 3.496, 13.601], [-2.832, 3.496, 13.601], [0.898, 4.417, 14.234], [-5.259, 4.417, 14.234], [-0.64, 6.563, 14.482], [-0.64, 2.209, 14.482], [-3.066, 5.656, 15.132], [3.091, 5.656, 15.132], [-1.21, 4.343, 15.138], [4.947, 4.343, 15.138], [-3.721, 3.531, 15.723], [2.436, 3.531, 15.723], [0.907, 5.708, 16.112], [0.908, 1.354, 16.112], [-1.604, 6.519, 16.697], [-1.604, 2.165, 16.697], [0.253, 7.832, 16.703], [0.253, 3.479, 16.703], [3.982, 4.386, 17.353], [-2.175, 4.386, 17.353], [2.445, 6.593, 17.601], [2.445, 2.24, 17.601], [0.016, 5.672, 18.234], [0.016, 1.318, 18.234], [1.87, 4.362, 18.263], [-4.287, 4.362, 18.263]]}}, {"contact_face": "(110)", "contact_strains_percent": [-0.7, -0.7], "area_angstrom2": 53.6, "formula": "C48Co36Si80", "electron_barrier_eV": 0.64, "hole_barrier_eV": 1.59, "interface_energy_J_per_m2": 2.96, "k_mesh": [4, 4, 1], "largest_force_eV_per_angstrom": 0.068, "relaxation_settled": true, "thickest_mixed_layer_angstrom": 0.0, "contact_atoms": 68, "contact_atoms_over_3.6_angstrom_from_the_semiconductors": 44, "structure_from_the_learned_potential": {"lattice_angstrom": [[6.157, 4.354, 0.0], [-6.157, 4.354, 0.0], [3.209, -0.011, 32.056]], "species": ["Co", "Co", "Co", "Co", "Si", "Si", "Si", "Si", "Si", "Si", "Co", "Co", "Si", "Si", "Co", "Co", "Co", "Co", "C", "C", "Si", "Si", "Si", "Si", "C", "C", "C", "C", "Si", "Si", "Si", "Si", "C", "C", "Si", "C", "Si", "C", "Si", "C", "Si", "C", "Si", "C", "Si", "C", "Si", "C", "Si", "C", "Si", "C", "Si", "C", "Si", "C", "Si", "C", "Si", "C", "Si", "C", "Si", "C", "Si", "C", "Si", "C", "Si", "C", "Si", "C", "Si", "C", "Si", "C", "Si", "C", "Si", "C", "Si", "C", "Si", "C", "Si", "C", "Si", "C", "Si", "C", "Si", "C", "Si", "C", "Si", "C", "Si", "C", "C", "C", "Si", "Si", "Si", "Si", "C", "C", "C", "C", "Si", "Si", "Si", "Si", "C", "C", "Co", "Co", "Co", "Co", "Si", "Si", "Co", "Co", "Si", "Si", "Si", "Si", "Co", "Co", "Si", "Si", "Co", "Co", "Co", "Co", "Co", "Co", "Si", "Si", "Si", "Si", "Si", "Si", "Si", "Si", "Co", "Co", "Co", "Co", "Co", "Co", "Co", "Co", "Si", "Si", "Si", "Si", "Si", "Si", "Si", "Si", "Co", "Co", "Co", "Co"], "cartesian_positions_angstrom": [[-4.694, 4.428, -12.81], [1.464, 4.428, -12.81], [3.898, 5.342, -12.166], [-2.259, 5.342, -12.166], [2.041, 2.305, -12.151], [2.041, 6.659, -12.151], [-1.563, 7.473, -11.583], [-1.563, 3.119, -11.583], [-0.073, 1.023, -11.03], [-0.073, 5.376, -11.03], [0.617, 3.222, -10.57], [0.617, 7.576, -10.57], [-3.702, 4.482, -10.558], [2.455, 4.482, -10.558], [-3.114, 2.229, -10.088], [3.043, 2.229, -10.088], [4.566, 4.339, -9.72], [-1.591, 4.339, -9.72], [-0.068, 3.246, -8.533], [-0.069, 7.6, -8.533], [1.542, 6.652, -8.455], [1.542, 2.298, -8.455], [-1.513, 2.071, -8.408], [-1.513, 6.424, -8.408], [3.199, 3.266, -8.393], [-2.958, 3.266, -8.393], [1.533, 1.095, -6.985], [1.533, 5.448, -6.986], [-0.002, -0.01, -6.972], [-0.003, 4.343, -6.972], [3.092, 4.362, -6.929], [-3.066, 4.362, -6.929], [4.633, 5.408, -6.85], [-1.524, 5.408, -6.85], [1.538, 6.527, -5.398], [0.011, 3.266, -5.406], [-1.534, 6.54, -5.371], [-3.087, 3.266, -5.388], [-1.535, 2.186, -5.371], [3.07, 3.265, -5.388], [1.537, 2.174, -5.397], [0.012, 7.62, -5.406], [-3.079, 4.354, -3.848], [1.539, 5.442, -3.848], [0.0, 0.0, -3.848], [-1.539, 5.442, -3.848], [0.0, 4.354, -3.848], [-1.539, 1.088, -3.848], [3.079, 4.354, -3.848], [1.539, 1.088, -3.848], [-1.539, 6.531, -2.309], [-3.079, 3.265, -2.309], [1.539, 2.177, -2.309], [0.0, 7.619, -2.309], [1.539, 6.531, -2.309], [0.0, 3.265, -2.309], [-1.539, 2.177, -2.309], [3.079, 3.265, -2.309], [-6.157, 4.354, -0.77], [-1.539, 5.442, -0.77], [3.079, 4.354, -0.77], [1.539, 1.088, -0.77], [-3.079, 4.354, -0.77], [1.539, 5.442, -0.77], [0.0, 4.354, -0.77], [-1.539, 1.088, -0.77], [1.539, 2.177, 0.77], [0.0, 7.619, 0.77], [-1.539, 2.177, 0.77], [3.079, 3.265, 0.77], [-1.539, 6.531, 0.77], [-3.079, 3.265, 0.77], [1.539, 6.531, 0.77], [0.0, 3.265, 0.77], [3.079, 4.354, 2.309], [1.539, 1.088, 2.309], [0.0, 4.354, 2.309], [-1.539, 1.088, 2.309], [-6.157, 4.354, 2.309], [-1.539, 5.442, 2.309], [-3.079, 4.354, 2.309], [1.539, 5.442, 2.309], [-1.539, 2.177, 3.848], [3.079, 3.265, 3.848], [1.539, 6.531, 3.848], [0.0, 3.265, 3.848], [1.539, 2.177, 3.848], [0.0, 7.619, 3.848], [-1.539, 6.531, 3.848], [-3.079, 3.265, 3.848], [-0.004, 4.362, 5.372], [-1.551, 1.088, 5.405], [-3.077, 4.35, 5.398], [1.548, 5.442, 5.387], [3.08, 4.35, 5.398], [-4.61, 5.442, 5.387], [-0.004, 0.009, 5.372], [-1.55, 5.442, 5.405], [-0.017, 3.23, 6.849], [-0.016, 7.584, 6.849], [1.525, 6.537, 6.929], [1.525, 2.183, 6.929], [-1.537, 6.519, 6.971], [-1.537, 2.165, 6.971], [-3.073, 3.27, 6.984], [3.084, 3.27, 6.984], [1.415, 5.438, 8.392], [1.415, 1.084, 8.392], [-0.03, 4.242, 8.41], [-0.03, 8.596, 8.41], [3.075, 4.474, 8.453], [-3.082, 4.474, 8.453], [-1.472, 1.069, 8.534], [-1.472, 5.423, 8.534], [0.055, 2.16, 9.72], [0.055, 6.514, 9.72], [1.576, 4.401, 10.087], [-4.581, 4.401, 10.087], [2.164, 2.298, 10.566], [2.164, 6.652, 10.566], [4.001, 5.392, 10.57], [-2.156, 5.392, 10.57], [-1.464, 7.544, 11.035], [-1.464, 3.191, 11.035], [0.023, 5.289, 11.582], [0.023, 0.936, 11.582], [0.72, 3.159, 12.167], [0.72, 7.512, 12.167], [2.577, 4.476, 12.153], [-3.58, 4.476, 12.153], [3.155, 2.245, 12.811], [-3.002, 2.245, 12.811], [-1.48, 4.417, 13.039], [4.677, 4.417, 13.039], [0.951, 5.347, 13.71], [0.951, 0.994, 13.71], [-0.898, 6.655, 13.676], [-0.898, 2.301, 13.676], [1.608, 7.472, 14.28], [1.608, 3.118, 14.28], [-3.012, 5.296, 14.668], [3.145, 5.296, 14.668], [-0.513, 4.476, 15.25], [5.644, 4.476, 15.25], [-2.362, 3.164, 15.254], [3.795, 3.164, 15.254], [0.063, 2.247, 15.912], [0.063, 6.601, 15.912], [-4.55, 4.423, 16.146], [1.608, 4.423, 16.146], [-2.126, 5.34, 16.803], [4.031, 5.34, 16.803], [2.183, 2.298, 16.809], [2.183, 6.651, 16.809], [-1.477, 7.471, 17.389], [-1.477, 3.117, 17.389], [0.06, 0.94, 17.778], [0.06, 5.293, 17.778], [-3.59, 4.476, 18.383], [2.567, 4.476, 18.383], [0.717, 7.522, 18.347], [0.717, 3.168, 18.347], [-3.007, 2.237, 19.018], [3.15, 2.237, 19.018]]}, "structure_relaxed_in_r2scan": {"lattice_angstrom": [[6.157, 4.354, 0.0], [-6.157, 4.354, 0.0], [3.203, -0.008, 32.045]], "species": ["Co", "Co", "Co", "Co", "Si", "Si", "Si", "Si", "Si", "Si", "Co", "Co", "Si", "Si", "Co", "Co", "Co", "Co", "C", "C", "Si", "Si", "Si", "Si", "C", "C", "C", "C", "Si", "Si", "Si", "Si", "C", "C", "Si", "C", "Si", "C", "Si", "C", "Si", "C", "Si", "C", "Si", "C", "Si", "C", "Si", "C", "Si", "C", "Si", "C", "Si", "C", "Si", "C", "Si", "C", "Si", "C", "Si", "C", "Si", "C", "Si", "C", "Si", "C", "Si", "C", "Si", "C", "Si", "C", "Si", "C", "Si", "C", "Si", "C", "Si", "C", "Si", "C", "Si", "C", "Si", "C", "Si", "C", "Si", "C", "Si", "C", "Si", "C", "C", "C", "Si", "Si", "Si", "Si", "C", "C", "C", "C", "Si", "Si", "Si", "Si", "C", "C", "Co", "Co", "Co", "Co", "Si", "Si", "Co", "Co", "Si", "Si", "Si", "Si", "Co", "Co", "Si", "Si", "Co", "Co", "Co", "Co", "Co", "Co", "Si", "Si", "Si", "Si", "Si", "Si", "Si", "Si", "Co", "Co", "Co", "Co", "Co", "Co", "Co", "Co", "Si", "Si", "Si", "Si", "Si", "Si", "Si", "Si", "Co", "Co", "Co", "Co"], "cartesian_positions_angstrom": [[-4.693, 4.433, -12.782], [1.464, 4.433, -12.782], [3.909, 5.34, -12.138], [-2.248, 5.34, -12.138], [2.05, 2.305, -12.155], [2.05, 6.658, -12.155], [-1.574, 7.472, -11.584], [-1.574, 3.118, -11.584], [-0.059, 1.036, -11.024], [-0.059, 5.39, -11.024], [0.614, 3.233, -10.554], [0.614, 7.587, -10.554], [-3.71, 4.494, -10.54], [2.447, 4.494, -10.54], [-3.111, 2.234, -10.059], [3.046, 2.234, -10.059], [4.574, 4.338, -9.722], [-1.583, 4.338, -9.722], [-0.065, 3.252, -8.531], [-0.065, 7.605, -8.531], [1.534, 6.657, -8.442], [1.534, 2.303, -8.442], [-1.493, 2.057, -8.426], [-1.493, 6.411, -8.426], [3.211, 3.26, -8.394], [-2.946, 3.26, -8.394], [1.54, 1.095, -6.983], [1.54, 5.448, -6.983], [0.001, -0.009, -6.97], [0.001, 4.345, -6.97], [3.096, 4.358, -6.925], [-3.061, 4.358, -6.925], [4.632, 5.407, -6.85], [-1.526, 5.407, -6.85], [1.536, 6.529, -5.396], [0.01, 3.267, -5.405], [-1.535, 6.541, -5.372], [-3.089, 3.265, -5.385], [-1.535, 2.187, -5.372], [3.068, 3.265, -5.385], [1.536, 2.175, -5.396], [0.011, 7.62, -5.405], [-3.079, 4.354, -3.848], [1.539, 5.442, -3.848], [0.0, 0.0, -3.848], [-1.539, 5.442, -3.848], [0.0, 4.354, -3.848], [-1.539, 1.088, -3.848], [3.079, 4.354, -3.848], [1.539, 1.088, -3.848], [-1.539, 6.531, -2.309], [-3.079, 3.265, -2.309], [1.539, 2.177, -2.309], [0.0, 7.619, -2.309], [1.539, 6.531, -2.309], [0.0, 3.265, -2.309], [-1.539, 2.177, -2.309], [3.079, 3.265, -2.309], [-6.157, 4.354, -0.77], [-1.539, 5.442, -0.77], [3.079, 4.354, -0.77], [1.539, 1.088, -0.77], [-3.079, 4.354, -0.77], [1.539, 5.442, -0.77], [0.0, 4.354, -0.77], [-1.539, 1.088, -0.77], [1.539, 2.177, 0.77], [0.0, 7.619, 0.77], [-1.539, 2.177, 0.77], [3.079, 3.265, 0.77], [-1.539, 6.531, 0.77], [-3.079, 3.265, 0.77], [1.539, 6.531, 0.77], [0.0, 3.265, 0.77], [3.079, 4.354, 2.309], [1.539, 1.088, 2.309], [0.0, 4.354, 2.309], [-1.539, 1.088, 2.309], [-6.157, 4.354, 2.309], [-1.539, 5.442, 2.309], [-3.079, 4.354, 2.309], [1.539, 5.442, 2.309], [-1.539, 2.177, 3.848], [3.079, 3.265, 3.848], [1.539, 6.531, 3.848], [0.0, 3.265, 3.848], [1.539, 2.177, 3.848], [0.0, 7.619, 3.848], [-1.539, 6.531, 3.848], [-3.079, 3.265, 3.848], [-0.003, 4.363, 5.373], [-1.55, 1.088, 5.405], [-3.075, 4.351, 5.397], [1.55, 5.441, 5.386], [3.082, 4.351, 5.397], [-4.607, 5.441, 5.386], [-0.003, 0.009, 5.373], [-1.55, 5.442, 5.405], [-0.012, 3.229, 6.851], [-0.012, 7.583, 6.85], [1.522, 6.534, 6.926], [1.522, 2.18, 6.926], [-1.539, 6.52, 6.97], [-1.539, 2.166, 6.97], [-3.078, 3.27, 6.984], [3.079, 3.27, 6.984], [1.408, 5.435, 8.396], [1.408, 1.081, 8.396], [-0.044, 4.232, 8.428], [-0.044, 8.586, 8.428], [3.085, 4.479, 8.442], [-3.072, 4.479, 8.442], [-1.473, 1.073, 8.533], [-1.473, 5.427, 8.533], [0.046, 2.159, 9.724], [0.046, 6.512, 9.724], [1.574, 4.409, 10.061], [-4.583, 4.409, 10.061], [2.173, 2.314, 10.543], [2.173, 6.667, 10.543], [4.006, 5.406, 10.556], [-2.152, 5.406, 10.556], [-1.479, 7.563, 11.026], [-1.479, 3.209, 11.026], [0.037, 5.291, 11.586], [0.037, 0.937, 11.586], [0.711, 3.159, 12.14], [0.711, 7.512, 12.14], [2.57, 4.477, 12.157], [-3.587, 4.477, 12.157], [3.156, 2.251, 12.785], [-3.001, 2.251, 12.785], [-1.484, 4.432, 13.026], [4.673, 4.432, 13.026], [0.962, 5.339, 13.703], [0.962, 0.986, 13.703], [-0.897, 6.664, 13.671], [-0.897, 2.31, 13.671], [1.605, 7.471, 14.273], [1.605, 3.117, 14.273], [-3.012, 5.302, 14.667], [3.145, 5.302, 14.667], [-0.515, 4.48, 15.245], [5.642, 4.48, 15.245], [-2.373, 3.164, 15.241], [3.784, 3.164, 15.241], [0.06, 2.256, 15.893], [0.06, 6.61, 15.893], [-4.551, 4.433, 16.155], [1.606, 4.433, 16.155], [-2.118, 5.341, 16.807], [4.04, 5.341, 16.807], [2.181, 2.303, 16.802], [2.181, 6.657, 16.802], [-1.479, 7.477, 17.381], [-1.479, 3.124, 17.381], [0.061, 0.939, 17.774], [0.061, 5.292, 17.774], [-3.594, 4.485, 18.376], [2.563, 4.485, 18.376], [0.704, 7.514, 18.345], [0.704, 3.161, 18.345], [-3.007, 2.252, 19.021], [3.15, 2.252, 19.021]]}}], "notes_on_the_results": {"notes": ["the search could add or remove atoms at the chemical potentials given, as if from a reservoir, and the interface energy includes what that gained; had the two crystals been their only source, with pure elements left over, the same cells would give 2.91 J/m², or less if those elements reacted in turn"]}, "run_times": ["structure search with the learned potential PET-MAD, 3 runs (160 to 200 atoms): 944 to 1,334 s each on 16 vCPUs (AMD EPYC).", "r²SCAN relaxation in our DFT code, 2 runs (160 to 164 atoms): 106 to 263 s each on 16 vCPUs (AMD EPYC, Intel Xeon).", "r²SCAN single point in our DFT code (160 atoms): 844 s on 16 vCPUs (Intel Xeon).", "r²SCAN single point in our DFT code (164 atoms): 296 s on 16 vCPUs (AMD EPYC)."]}